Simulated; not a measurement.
{"formula": "Sc3Zn4Ga2", "space_group": "C2/m", "property": "orbital make-up of the electronic states", "method": {"name": "r²SCAN, with Löwdin's projections of the states", "program": "our DFT code", "known_error": "In our tests on 61 crystals, our DFT code and VASP agreed within 0.05 eV on a centre and 1 point on a share nine times in ten, but another choice of orbitals often changes a share by 10 to 60% of itself, and typically moves a centre by 0.1 eV, or by 0.3 for an early metal's d and 0.7 for a metal's p."}, "notes": ["Our DFT code projects the states on free atoms' orbitals, made orthogonal by Löwdin's method, and our own script averages over energy, so counts and shares are approximate.", "A shell's centre is the mean energy of the middle 80% of its filled states, over all its element's atoms, and its marks are the means around their 10% and 90% points. Its count includes its share of the bonds, so a formally empty shell has one too.", "In our tests against measurement (in arXiv:1505.05245 and arXiv:2007.11150), r²SCAN put the d states of Zn and Cd 1.6 to 3.2 eV too high.", "Energies are from the Fermi level, and states are counted down to −17 eV. A shell may have gaps between its marks, so its centre is a mean and needn't be a level. Weight in a distant band can pull a mark far out, and the centre too.", "Densities of states are of both spins, and are converged to about 5%, except beside narrow peaks and in dips. Those at the Fermi level are averaged over about 0.1 eV, so beside a steep edge they take in its tail.", "The rest of the states lies in shells that aren't named, such as most elements' outer s, or in no orbital, as between the atoms. Most metals' empty p shells aren't projected on, so their neighbours' counts and shares take in part of that weight.", "The d shell of Sc is wide enough to take in part of the neighbours' states, so its weight in the filled states and at the Fermi level can be too high."], "caution": "The crystal's structure or ground state is in some doubt; see the notes after the results.", "values": {"filled_shells": {"Sc 3d": {"electrons_per_atom": 2.1, "centre_eV": -1.76, "lower_mark_eV": -5.7, "upper_mark_eV": -0.2}, "Zn 3d": {"electrons_per_atom": 9.9, "centre_eV": -7.5, "lower_mark_eV": -7.9, "upper_mark_eV": -7.1}, "Ga 4s": {"electrons_per_atom": 1.4, "centre_eV": -6.85, "lower_mark_eV": -8.9, "upper_mark_eV": -3.2}, "Ga 4p": {"electrons_per_atom": 3.2, "centre_eV": -2.63, "lower_mark_eV": -6.3, "upper_mark_eV": -0.8}}, "states_at_the_fermi_level_per_eV_per_atom": 0.46, "mean_states_per_eV_per_atom_in_ranges_from_the_fermi_level": {"−1.5 to 0 eV": 0.52, "−0.3 to 0 eV": 0.51, "0 to 0.3 eV": 0.48, "0 to 1.5 eV": 0.44}, "shares_at_the_fermi_level_percent": {"Sc 3d": 67, "Ga 4p": 11, "Zn 3d": 1, "the rest": 20}, "states_at_the_fermi_level_per_eV_per_atom_of_its_element": {"Sc 3d": 0.93, "Zn 3d": 0.014, "Ga 4s": 0.008, "Ga 4p": 0.23}}, "structure": {"cell": {"a": 9.845, "b": 4.294, "c": 8.126, "beta": 115.61}, "sites": [["Sc", "2a", 0, 0, 0], ["Sc", "4i", 0.3334, 0, 0.3306], ["Zn", "4i", 0.0653, 0, 0.4006], ["Zn", "4i", 0.2868, 0, 0.9566], ["Ga", "4i", 0.3903, 0, 0.725]], "relaxed_in": "r²SCAN", "starting_structure": "a calculated one from the Alexandria database"}, "ground_state": {"method": "r²SCAN", "program": "our DFT code", "energy_above_hull_meV_per_atom": 20, "magnetic_order": "ferromagnetic"}, "notes_on_the_results": {"notes": ["Within 1.5 eV of the Fermi level the density of states, per eV and atom and averaged over about 0.1 eV, is highest (0.69) at −1.40 eV. It stays above half of that from −2.23 to +1.08 eV, which reaches beyond those 1.5 eV. Within 1.5 eV of the Fermi level it is lowest (0.33) at +1.15 eV.", "The remaining notes are on the crystal's structure and ground state.", "DFT often gives a metal weak moments that the real one lacks, so this one's may not be real."]}, "run_times": {"this_property": ["Our DFT code, r²SCAN single point with density of states (9 atoms, 10×10×10 k-mesh, 18×18×18 k-mesh for the density of states, spin-polarised): 2.8 min on 16 vCPUs (AMD EPYC)."]}}